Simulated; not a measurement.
{"formula": "ScZrP2", "space_group": "P4/mmm", "property": "relaxed structure and formation energy", "method": {"name": "r²SCAN", "program": "dft", "known_error": "On compounds other than oxides and halides in our tests, it missed measured formation enthalpies by 0.06 eV per atom and volumes by 1.6% on average. Its competing phases and elements may have used any of our builds. Put on one zero, their energies agreed within 0.13 meV per atom in nine of ten, but about one magnetic run in fifty ended in another state."}, "notes": ["A learned potential took the relaxation's first steps, and DFT finished it. No distortion of lower symmetry was looked for, except any that an order of spins or orbitals brings, so the crystal may be unstable against one.", "The hull is built from a list of measured and predicted phases of these elements, in the same method. Most of those were relaxed by a learned potential and then loosely by DFT, which in a few left the potential's cell as it was.", "In our tests the cohesive energies of 22 transition metals missed by 0.4 eV per atom on average, and a compound carries its elements' errors in proportion.", "The states at the Fermi level are averaged over about 0.1 eV.", "A label such as P1 counts that element's sites, in the structure's order.", "The formation energy is relative to hcp Sc (ferromagnetic in r²SCAN, unlike the real metal; the moments lower that metal by about 40 meV per Sc atom), ω-Zr (lower in r²SCAN than its usual form) and black P (measured enthalpies usually start from red P or else from white P, which lies higher)."], "structure": {"cell": {"a": 3.749, "c": 5.288}, "sites": [["Sc", "1a", 0, 0, 0], ["Zr", "1d", 0.5, 0.5, 0.5], ["P", "1b", 0, 0, 0.5], ["P", "1c", 0.5, 0.5, 0]], "relaxed_in": "r²SCAN", "before_relaxation": {"source": "a calculated one from the Alexandria database", "space_group": "P4/mmm", "cell": {"a": 3.745, "c": 5.304}, "sites": [["Sc", "1a", 0, 0, 0], ["Zr", "1d", 0.5, 0.5, 0.5], ["P", "1b", 0, 0, 0.5], ["P", "1c", 0.5, 0.5, 0]]}}, "values": {"formation_energy_eV_per_atom": -1.629, "energy_above_hull_meV_per_atom": 7, "cohesive_energy_eV_per_atom": 5.75, "band_gap_eV": 0.0, "states_at_fermi_level_per_eV_per_atom": 0.33, "unenhanced_sommerfeld_coefficient_mJ_per_K2_per_mol_of_atoms": 0.79, "density_g_per_cm3": 4.43, "volume_Å3_per_atom": 18.58, "magnetic_order": "none", "dimensions_of_bonding": 3, "is_polar": false, "nearest_neighbours_Å": {"Sc–P": 2.64, "Zr–P": 2.64}, "neighbours": {"Sc": "6 P (2 at 2.64 and 4 at 2.65 Å), 8 Zr at 3.74 Å and 4 Sc at 3.75 Å [ScP₆ octahedron]", "Zr": "6 P (2 at 2.64 and 4 at 2.65 Å), 8 Sc at 3.74 Å and 4 Zr at 3.75 Å [ZrP₆ octahedron]", "P1": "2 Sc at 2.64 Å and 4 Zr at 2.65 Å", "P2": "2 Zr at 2.64 Å and 4 Sc at 2.65 Å"}, "lowest_mixture_of_other_formulas": [{"formula": "Sc2ZrP3", "space_group": "Pnma", "share_of_atoms": 0.75, "formation_energy_eV_per_atom": -1.663, "structure_is_from": "Alexandria"}, {"formula": "ZrP", "space_group": "P6_3/mmc", "share_of_atoms": 0.25, "formation_energy_eV_per_atom": -1.557, "structure_is_from": "the Materials Project"}], "energy_above_that_mixture_meV_per_atom": 7}, "notes_on_the_results": {"notes": ["Through its 6 P, Sc shares edges with 4 Sc and 8 Zr, and corners with 6 Sc (Sc–P–Sc 180°). Through its 6 P, Zr shares edges with 8 Sc and 4 Zr, and corners with 6 Zr (Zr–P–Zr 180°).", "Another structure of this formula, one from Alexandria in space group R-3m, is level with the crystal, and has nearly the same volume.", "No lower state came from starting with parallel spins."]}, "run_times": {"relaxation_and_ground_state": ["The learned potential PET-MAD, first guess at the structure, which DFT may not use (4 atoms): 10 s on 4 vCPUs (Intel Xeon).", "r²SCAN single point, 4 runs (4 atoms): from 5 s (490 k-points, light settings) to 11 s (108 k-points, spin-polarised) on 4 vCPUs (Intel Xeon), summing to 35 s.", "r²SCAN relaxation (4 atoms, 490 k-points, 4 steps): 16 s on 4 vCPUs (Intel Xeon).", "r²SCAN relaxation (4 atoms, 2,916 k-points, 4 steps): 5 s on 16 vCPUs (AMD EPYC).", "r²SCAN single point with band energies (4 atoms, 576 k-points, bands at 270 k-points): 13 s on 4 vCPUs (Intel Xeon).", "Together these used 6.3 vCPU-minutes."]}}